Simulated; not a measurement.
{"formula": "KP4N7", "space_group": "Pnma", "property": "effective masses", "method": {"name": "r²SCAN without spin–orbit coupling or phonons, as the bare bands' conductivity masses, averaged over each edge's carriers at 300 K", "program": "The DFT code and BoltzTraP2 26.3.1", "known_error": "In our tests against HSE06 with spin–orbit coupling, r²SCAN's mean masses were 8% off for the electrons of 12 semiconductors and 13% off for the holes of nine, which were mostly too light."}, "notes": ["A carrier's mass is the harmonic mean over directions.", "The distance to the next band is the least at one k-point, among the states within 0.1 eV of the edge.", "Values are capped at 50 mₑ. A heavier mass is only rough, and the interpolation's noise can make it far too light.", "Coordinates of k are in the reciprocal axes of the conventional cell.", "The remaining notes are on the crystal's structure and ground state.", "The gap in r²SCAN is typically 20 to 30% too narrow, by our tests."], "values": {"electron_mass_mₑ": 0.87, "electron_masses_by_direction_mₑ": {"along c": 0.58, "along a": 1.1, "along b": 1.2}, "electron_density_of_states_mass_mₑ": 1.4, "effective_density_of_conduction_states_at_300_K_per_cm3": 4.4e+19, "conduction_bottom_at": "near k = (0, 0, 0.33)", "distance_to_the_next_conduction_band_eV": 0.16, "hole_mass_mₑ": 2.3, "hole_masses_by_direction_mₑ": {"along b": 1.0, "along c": 3.3, "along a": "over 50"}, "hole_density_of_states_mass_mₑ": 5.7, "effective_density_of_valence_states_at_300_K_per_cm3": 3.4e+20, "valence_top_at": "zone-boundary point k = (0.5, 0, 0.5)", "distance_to_the_next_valence_band_eV": 0.0}, "structure": {"cell": {"a": 9.86, "b": 12.261, "c": 4.674}, "sites": [["K", "4c", 0.1522, 0.25, 0.238], ["P", "8d", 0.0883, 0.6307, 0.212], ["P", "8d", 0.1564, 0.0005, 0.7193], ["N", "4c", 0.3664, 0.25, 0.797], ["N", "8d", 0.0617, 0.1035, 0.6807], ["N", "8d", 0.1118, 0.6065, 0.8795], ["N", "8d", 0.199, 0.5424, 0.3821]], "relaxed_in": "r²SCAN", "starting_structure": "a calculated one from the Materials Project"}, "ground_state": {"method": "r²SCAN", "program": "dft", "energy_above_hull_meV_per_atom": 0, "magnetic_order": "none"}, "notes_on_the_results": {"notes": ["Holes, whose edge lies at the zone-boundary point k = (0.5, 0, 0.5): 1.02 mₑ along b, 3.27 along c and 89 along a, with a harmonic mean of 2.31. Their density-of-states mass, with all bands and valleys, is 5.67 mₑ. Two bands meet at the edge."]}, "run_times": {"this_property": ["r²SCAN single point with band energies, 6 runs (48 atoms, 16 k-points): from 14 s (bands at 28 k-points) to 71 s (bands at 320 k-points) on 16 vCPUs (AMD EPYC), summing to 4.8 min.", "r²SCAN single point with band energies (48 atoms, 16 k-points, bands at 1 k-point): 25 s on 4 vCPUs (AMD EPYC).", "BoltzTraP2, band interpolation and Boltzmann transport (48 atoms, 8 bands, 442 irreducible k-points): 12 s on 4 vCPUs (AMD EPYC).", "Together these used 79 vCPU-minutes."]}}